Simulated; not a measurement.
{"formula": "CaMgP2O7", "space_group": "P-1", "property": "point defect", "of": {"defect": "interstitial H"}, "method": {"name": "HSE06 supercell at one k-point, with the atoms held where r²SCAN left them after a search in PBEsol, and corrected for its size", "program": "VASP 6.6.1, with our DFT code for the band gap and the permittivities, and pydefect 0.10.1 for the correction", "known_error": "Hydrogen's levels were 0.09 eV from measured ones on average in eight semiconductors, though in wide gaps it came out deep where a shallow state is also seen."}, "notes": ["Charges from +1 to −1 were calculated, in a supercell of 88 atoms whose images lie 9.5 Å apart. There, at one mean-value k-point, away from Γ, VASP relaxed eleven defect structures with PBEsol, and then, with r²SCAN, the best at each charge that the defect held. A relaxation stops, often at its first step in the second functional, once it is predicted to gain under 4 meV more in the first or 8 meV in the second, and that gain is counted. One that runs out of steps may have up to 50 meV left. The size correction (after Kumagai and Oba) uses a static permittivity of 6.8 to 10.7 by axis.", "Only its likeliest places were calculated, so a lower one may have been missed. Only the nearest neighbours are listed, so longer bonds may be left out.", "The remaining notes are on the crystal's structure and ground state.", "The gap in r²SCAN is typically 20 to 30% too narrow, by our tests."], "caution": "Some of these results are doubtful; see the notes after them.", "structure": {"cell": {"a": 6.437, "b": 6.531, "c": 6.622, "alpha": 66.14, "beta": 87.03, "gamma": 82.52}, "sites": [["Ca", "2i", 0.14, 0.2313, 0.3203], ["Mg", "2i", 0.3512, 0.4017, 0.7251], ["P", "2i", 0.142, 0.7307, 0.2493], ["P", "2i", 0.3709, 0.8615, 0.8276], ["O", "2i", 0.029, 0.3949, 0.7828], ["O", "2i", 0.066, 0.8838, 0.3631], ["O", "2i", 0.2195, 0.8947, 0.0169], ["O", "2i", 0.2716, 0.7066, 0.7534], ["O", "2i", 0.3283, 0.5542, 0.3646], ["O", "2i", 0.3743, 0.1023, 0.6575], ["O", "2i", 0.4158, 0.244, 0.063]], "relaxed_in": "r²SCAN", "starting_structure": "a guess, made by putting other elements into another crystal's structure, and relaxing or resizing it with learned potentials"}, "values": {"host_band_gap_eV": 7.22, "stable_charges": [1, -1], "transition_levels": [{"charges": "+1/-1", "above_valence_band_eV": 4.41, "below_conduction_band_eV": 2.8}]}, "ground_state": {"method": "r²SCAN", "program": "our DFT code", "energy_above_hull_meV_per_atom": 0, "magnetic_order": "none"}, "notes_on_the_results": {"notes": ["VASP then ran HSE06 on three of the defect's structures and on the perfect cell, with the atoms held. Those are the states that were stable in r²SCAN or might become so, and the hybrid hasn't tested any other charge. The valence-band top is the perfect cell's highest level, moved by r²SCAN's step from its k-point to the true top, and the gap of 7.2 eV is HSE06's by our DFT code.", "As the Fermi level rises through the gap, the defect's charge goes from +1 to −1. (+1/−1) lies 4.41 eV above the valence-band top and 2.80 eV below the conduction-band bottom. It takes more than one electron at once (negative U), and there the charge 0 lies 2.17 eV higher.", "Counting from the valence-band top, the study from r²SCAN's energies, in the same gap, has (+1/−1) at 4.29 eV.", "At a charge of +1, it has 1 O at 1.11 Å, and one O atom has moved 0.8 Å towards it. At a charge of −1, it has 1 P at 1.38 Å, and one O atom has moved 1.9 Å away from it.", "HSE06 often makes so wide a gap too narrow, by a few tenths of an eV or, in the widest, by over 2 eV, so levels may lie further from one edge or both than is given, and one just inside the true gap may be missed."]}, "run_times": {"this_property": ["Our DFT code, r²SCAN single point (22 atoms, 48 k-points): 14 s on 4 vCPUs (AMD EPYC).", "Our DFT code, HSE06 single point with band energies (22 atoms, 3×3×3 k-mesh, bands at 1 k-point): 82 s on 16 vCPUs (AMD EPYC).", "Our DFT code, r²SCAN single point with band energies (22 atoms, 80 k-points, bands at 4 k-points): 12 s on 16 vCPUs (AMD EPYC).", "Our DFT code, r²SCAN DFPT Γ-point phonons, permittivity and Born charges with their ground state (22 atoms, 48 k-points, further k-points of its own for the field's response): 58 s on 16 vCPUs (AMD EPYC).", "pydefect, finite-size charge corrections, 13 runs: 2 to 3 s each on 4 vCPUs, summing to 35 s.", "Its runs, timed or not, include those on the perfect crystal, and the semilocal search for the defect's structures."]}}